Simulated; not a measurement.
{"formula": "Pt5ZnAs", "space_group": "P4/mmm", "property": "plasma frequency and Fermi velocity", "method": {"name": "r²SCAN", "program": "The DFT code and BoltzTraP2 26.3.1", "known_error": "In our tests on 28 metals, its plasma frequencies missed the measured ones by 13% in the median and were mostly too high, most of all in the magnets Fe and FeSn, at 1.7 and 2.6 times the measured."}, "notes": ["BoltzTraP2 interpolated the bands from 450 irreducible k-points. The sums over the Fermi surface are at 300 K, without spin–orbit coupling. The plasma frequency is Drude's, unscreened. All electrons are taken to have one mean free path λ, which isn't calculated. Correlations that make electrons heavier are left out."], "structure": {"cell": {"a": 3.924, "c": 7.121}, "sites": [["Pt", "1a", 0, 0, 0], ["Pt", "4i", 0, 0.5, 0.2762], ["Zn", "1c", 0.5, 0.5, 0], ["As", "1b", 0, 0, 0.5]], "relaxed_in": "r²SCAN", "starting_structure": "a calculated one from the Materials Project"}, "values": {"plasma_frequency_eV": 4.21, "rms_fermi_velocity_1e5_m_per_s": 4.82, "resistivity_times_mean_free_path_1e-16_ohm_m2": 15.1, "lowest_plasma_frequency_eV": 4.13, "highest_plasma_frequency_eV": 4.25, "resistivity_times_mean_free_path_along_best_axis_1e-16_ohm_m2": 14.7, "resistivity_times_mean_free_path_along_worst_axis_1e-16_ohm_m2": 15.8}, "ground_state": {"method": "r²SCAN", "program": "dft", "energy_above_hull_meV_per_atom": 0, "magnetic_order": "none"}, "notes_on_the_results": {"notes": ["The plasma frequency is 4.25 eV in the ab plane and 4.13 along c, with a root mean square of 4.21.", "The resistivity times λ is 14.7 × 10⁻¹⁶ Ω m² in the ab plane and 15.8 along c, with a harmonic mean of 15.1."]}, "run_times": {"this_property": ["r²SCAN single point with band energies, 2 runs (7 atoms, 392 k-points): 8 s (bands at 75 k-points) and 12 s (bands at 192 k-points) on 4 vCPUs (AMD EPYC).", "r²SCAN single point with band energies, 3 runs (7 atoms, 392 k-points): from 11 s (bands at 320 k-points) to 16 s (bands at 450 k-points) on 16 vCPUs, summing to 42 s.", "BoltzTraP2, band interpolation and Boltzmann transport, 3 runs (7 atoms, 5 bands): from 5 s (75 irreducible k-points) to 6 s (450 irreducible k-points) on 4 vCPUs (AMD EPYC), summing to 17 s.", "Together these used 14 vCPU-minutes."]}}